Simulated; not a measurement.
{"formula": "HfAuAl", "space_group": "F-43m", "property": "lattice thermal conductivity", "of": {"temperature_K": 600}, "method": {"name": "the phonons' Boltzmann equation with three-phonon, four-phonon and isotope scattering, and wave-like tunnelling between branches, on forces from r²SCAN", "program": "The DFT code, phono3py 4.13 and FourPhonon 1.3, with our own scripts for the force constants", "known_error": "In our test of r²SCAN near 300 K on 44 crystals that are bonded in three dimensions, it lay typically 13% above single crystals' measured values and 50% above polycrystals', and one in ten was off by a factor of 2."}, "notes": ["The conductivity is a mean over directions, for the perfect lattice as it is at 0 K, whether or not that survives to this temperature.", "The force constants were fitted to the forces in 78 randomly displaced supercells, with Born charges found by perturbation theory with r²SCAN.", "The strongest bonds set the cubic forces' share, which says little of a loosely held atom.", "The carriers' medians are weighted by the heat that each mode carries, and that of the free path needn't be the product of the other two. These medians follow whichever modes still carry the heat, so more scattering can raise them.", "Branches are counted from the lowest at each wavevector.", "The phonons' mesh has 4,913 wavevectors, and a listed mode's share of the heat is that of all its equivalent wavevectors together. The modes nearest Γ also stand for the longer waves that the mesh misses, so their shares, and those of the lowest frequencies, depend on the mesh. The four-phonon rates are sampled at random, so the lifetime and share of a mode that is scattered mostly that way can be far off.", "The grains' walls are taken to scatter every phonon.", "The crystal is taken as perfectly ordered, and any mixing of its elements on one kind of site, as in a solid solution, would usually lower the conductivity, and greatly if their masses differ widely.", "Wavevectors q are in the reciprocal axes of the conventional cell.", "The values leave out spin–orbit coupling.", "The remaining notes are on the crystal's structure and ground state.", "In an intermetallic compound, boride, carbide or silicide of a transition metal, the gap in r²SCAN can be too wide as well as too narrow."], "caution": "The crystal's structure or ground state is in some doubt; see the notes after the results.", "values": {"conductivity_W_per_m_K": 13, "isotopically_pure_conductivity_W_per_m_K": 14, "conductivity_in_100_nm_grains_W_per_m_K": 6.9, "frequency_below_which_heat_is_carried_in_100_nm_grains_cm-1": {"50%": 70, "90%": 120}, "percent_of_heat_by_the_lowest_three_branches_in_100_nm_grains": 90, "lattice_thermal_diffusivity_mm2_per_s": 6.7, "isochoric_heat_capacity_MJ_per_m3_K": 2.0, "heat_carriers": {"median_free_path_nm": 81, "median_speed_km_per_s": 2.1, "median_lifetime_ps": 34, "percent_of_heat_capacity_that_carries_half_the_heat": 1.8}, "frequency_below_which_heat_is_carried_cm-1": {"50%": 58, "90%": 101}, "percent_of_heat_by_frequency_cm-1": {"0 to 20": 5, "20 to 40": 25, "40 to 60": 23, "60 to 80": 24, "80 to 100": 11, "100 to 120": 5, "120 to 140": 1, "over 140": 4}, "percent_of_heat_by_branch": {"1": 31, "2": 23, "3": 41, "4": 3, "5": 0, "6": 1, "7 to 9": 1}, "modes_that_carry_the_most_heat": [{"branch": 3, "at": "q = (2/17, 0, 0)", "equivalent_wavevectors": 6, "frequency_cm-1": 27, "speed_km_per_s": 4.2, "lifetime_ps": 440, "percent_of_heat": 8.1}, {"branch": 3, "at": "q = (1/17, 1/17, 1/17)", "equivalent_wavevectors": 8, "frequency_cm-1": 25, "speed_km_per_s": 4.6, "lifetime_ps": 130, "percent_of_heat": 4.2}, {"branch": 3, "at": "q = (3/17, 1/17, 1/17)", "equivalent_wavevectors": 24, "frequency_cm-1": 46, "speed_km_per_s": 4.2, "lifetime_ps": 49, "percent_of_heat": 2.6}, {"branch": 1, "at": "q = (2/17, 2/17, 0)", "equivalent_wavevectors": 12, "frequency_cm-1": 19, "speed_km_per_s": 2.1, "lifetime_ps": 310, "percent_of_heat": 2.4}, {"branch": 3, "at": "q = (4/17, 2/17, 0)", "equivalent_wavevectors": 24, "frequency_cm-1": 60, "speed_km_per_s": 3.8, "lifetime_ps": 55, "percent_of_heat": 2.2}, {"branch": 3, "at": "q = (3/17, 3/17, 1/17)", "equivalent_wavevectors": 24, "frequency_cm-1": 60, "speed_km_per_s": 3.9, "lifetime_ps": 48, "percent_of_heat": 2.1}, {"branch": 1, "at": "q = (3/17, 3/17, 1/17)", "equivalent_wavevectors": 24, "frequency_cm-1": 29, "speed_km_per_s": 2.1, "lifetime_ps": 160, "percent_of_heat": 1.9}, {"branch": 1, "at": "q = (3/17, 1/17, 1/17)", "equivalent_wavevectors": 24, "frequency_cm-1": 25, "speed_km_per_s": 2.4, "lifetime_ps": 100, "percent_of_heat": 1.9}], "heat_capacity_weighted_anharmonic_linewidth_percent_of_frequency": 0.58, "cubic_forces_at_classical_thermal_displacements_percent_of_harmonic": 19, "four_phonon_percent_of_heat_carrying_phonons_scattering": 16, "tunnelling_percent_of_conductivity": 0}, "structure": {"cell": {"a": 6.25}, "sites": [["Hf", "4a", 0, 0, 0], ["Au", "4c", 0.25, 0.25, 0.25], ["Al", "4b", 0.5, 0.5, 0.5]], "relaxed_in": "r²SCAN", "starting_structure": "a calculated one from the Alexandria database"}, "ground_state": {"method": "r²SCAN", "program": "dft", "energy_above_hull_meV_per_atom": 26, "magnetic_order": "none"}, "notes_on_the_results": {"notes": ["The conductivity would be 25% higher without four-phonon scattering, and 1% lower in the relaxation-time approximation.", "Our own correction for the longest sound waves, which phono3py's mesh samples poorly, gives 8% of the conductivity.", "By the fitted force constants, the lowest optical mode at Γ is 163 cm⁻¹, with 53% of its kinetic energy on Hf and 47% on Au; and the lowest mode of the waves that double the cell, at L, is 73 cm⁻¹, moving the atoms mostly across the wavevector, with 59% of its kinetic energy on Au and 39% on Hf. A mode can be low because its atoms are heavy, so these shares needn't show which atom is held most loosely.", "A separate calculation of its harmonic spectrum, by frozen waves, found no imaginary mode at its own wavevectors.", "The remaining notes are on the crystal's structure and ground state.", "The crystal lies 26 meV per atom above another structure of this formula, one from our own calculations in space group P-62m."]}, "run_times": {"this_property": ["Drawing of randomly displaced supercells: 1 s on 4 vCPUs (AMD EPYC).", "r²SCAN single point, 74 runs: from 10 s (18 atoms, 18 k-points) to 55 s (30 atoms, 12 k-points) on 4 vCPUs, summing to 22 min.", "r²SCAN single point, 8 runs (30 atoms): from 8 s (16 k-points) to 37 s (36 k-points) on 16 vCPUs, summing to 2.6 min.", "r²SCAN DFPT permittivity and Born charges with their ground state (3 atoms, 7×7×7 k-mesh, 10×10×10 k-mesh for the density and further k-points of its own for the field's response): 14 s on 4 vCPUs (AMD EPYC).", "phono3py and FourPhonon, phonon Boltzmann transport with three-phonon scattering and randomly sampled four-phonon processes, after a fit of force constants to given forces (3 atoms, 4,913 three-phonon q-points): 73 s on 16 vCPUs (AMD EPYC).", "Together these used 2.5 vCPU-hours."]}}